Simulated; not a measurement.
{"formula": "Li3TlPa4S12", "space_group": "Im-3", "property": "orbital make-up of the electronic states", "method": {"name": "r²SCAN, with Löwdin's projections of the states", "program": "our DFT code", "known_error": "In our tests on 61 crystals, our DFT code and VASP agreed within 0.05 eV on a centre and 1 point on a share nine times in ten, but another choice of orbitals often changes a share by 10 to 60% of itself, and typically moves a centre by 0.1 eV, or by 0.3 for an early metal's d and 0.7 for a metal's p."}, "notes": ["Our DFT code projects the states on free atoms' orbitals, made orthogonal by Löwdin's method, and our own script averages over energy, so counts and shares are approximate.", "A shell's centre is the mean energy of the middle 80% of its filled states, over all its element's atoms, and its marks are the means around their 10% and 90% points. Its count includes its share of the bonds, so a formally empty shell has one too.", "Energies are from the valence-band top, and states are counted down to −12 eV, or −17 for Tl 6s, Tl 6p, Pa 6d and S 3p. A shell may have gaps between its marks, so its centre is a mean and needn't be a level. Weight in a distant band can pull a mark far out, and the centre too.", "In reality the 5f states of Pa are much changed by spin–orbit coupling and by correlation, which are left out, so their figures are only a rough guide.", "The shares of the highest filled and the lowest empty state are means over any states that are degenerate with them. Those within 0.3 eV can differ, since a flatter band nearby can outweigh that state.", "The rest of the states lies in shells that aren't named, such as most elements' outer s, or in no orbital, as between the atoms. Most metals' empty p shells aren't projected on, so their neighbours' counts and shares take in part of that weight.", "The d shell of Pa is wide enough to take in part of the neighbours' states, so its weight in the filled states can be too high.", "These states are calculated without spin–orbit coupling, which would split Tl 6p.", "The remaining notes are on the crystal's structure and ground state.", "Few compounds of Pa have been made, so a missing competing phase is likelier than usual.", "The gap in r²SCAN is typically 20 to 30% too narrow, by our tests.", "With spin–orbit coupling a gap in r²SCAN is usually too narrow, so it needn't be nearer the real one than the gap without."], "structure": {"cell": {"a": 9.915}, "sites": [["Li", "6b", 0, 0.5, 0.5], ["Tl", "2a", 0, 0, 0], ["Pa", "8c", 0.25, 0.25, 0.25], ["S", "24g", 0, 0.1795, 0.3079]], "relaxed_in": "r²SCAN", "starting_structure": "a calculated one from the Alexandria database"}, "values": {"filled_shells": {"Tl 6s": {"electrons_per_atom": 1.9, "centre_eV": -3.12, "lower_mark_eV": -4.4, "upper_mark_eV": -0.4}, "Tl 6p": {"electrons_per_atom": 0.7, "centre_eV": null, "lower_mark_eV": null, "upper_mark_eV": -0.8}, "Pa 6d": {"electrons_per_atom": 2.7, "centre_eV": null, "lower_mark_eV": null, "upper_mark_eV": -0.9}, "Pa 5f": {"electrons_per_atom": 1.7, "centre_eV": -1.04, "lower_mark_eV": -3.2, "upper_mark_eV": -0.3}, "S 3p": {"electrons_per_atom": 4.5, "centre_eV": -1.46, "lower_mark_eV": -3.0, "upper_mark_eV": -0.3}}, "shares_within_0.3_eV_of_the_valence_band_top_percent": {"S 3p": 85, "Pa 5f": 9, "Pa 6d": 3, "Tl 6s": 1, "the rest": 2}, "shares_within_0.3_eV_of_the_conduction_band_bottom_percent": {"Pa 5f": 94, "Pa 6d": 2, "S 3p": 1, "the rest": 2}, "shares_of_the_highest_filled_state_percent": {"S 3p": 88, "Pa 5f": 7, "Pa 6d": 2, "the rest": 2}, "shares_of_the_lowest_empty_state_percent": {"Pa 5f": 97, "the rest": 3}}, "ground_state": {"method": "r²SCAN", "program": "our DFT code", "energy_above_hull_meV_per_atom": 54, "magnetic_order": "none"}, "notes_on_the_results": {"notes": ["Part of Tl 6p lies far down, among the s bands, which pull its lower mark down to −11.1 eV, and can pull its centre too, which comes out at −3.21 eV, so neither is given as a value.", "Part of Pa 6d lies far down, among the s bands, which pull its lower mark down to −11.4 eV, and can pull its centre too, which comes out at −3.87 eV, so neither is given as a value."]}, "run_times": {"this_property": ["Our DFT code, r²SCAN single point with density of states (20 atoms, 4×4×4 k-mesh, 8×8×8 k-mesh for the density of states): 27 s on 16 vCPUs (Intel Xeon)."]}}